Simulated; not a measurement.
{"formula": "Ni3Sb", "space_group": "Pmmn", "property": "surface energy and work function", "of": {"face": "(0 1 0)", "termination": "half a plane of NiSb, with 2 Ni at 1.32 Å beneath it as cut"}, "method": {"name": "r²SCAN on a slab", "program": "dft", "known_error": "In our r²SCAN tests, work functions were 0.2 eV too low on average and up to 0.7 (37 faces of 16 crystals), and five elements' mean surface energies within 21% of measurement; compounds' are untested."}, "notes": ["The slab has no spin, so any moment that Ni would take up at the face is left out.", "The surface stress is rough: in our test on one face of a metal, it went from 0.8 to 1.9 N/m with the mesh and the thickness.", "The cut leaves half of one plane on each side, and a face that ends in a whole plane can have very different values.", "The cut breaks 31.6 Ni–Ni (2.55 to 2.64 Å) and 31.6 Ni–Sb (2.58 to 2.64 Å) bonds per nm², for the two new faces together.", "The slab is bare and stoichiometric. A learned potential (PET-OMat) chose its cut and starting positions, from which r²SCAN relaxed it. A reconstruction may have been missed, and no other thickness was tried.", "The values leave out spin–orbit coupling.", "The remaining notes are on the crystal's structure and ground state.", "A real form can lie above another if it is made at high pressure or temperature. DFT can also misrank two forms, as r²SCAN puts rutile above anatase, and hcp Co above bcc."], "caution": "The crystal's structure or ground state is in some doubt; see the notes after the results.", "structure": {"origin_choice": 2, "cell": {"a": 4.244, "b": 5.274, "c": 4.479}, "sites": [["Ni", "2a", 0.25, 0.25, 0.1844], ["Ni", "4e", 0.25, 0.0005, 0.6727], ["Sb", "2b", 0.25, 0.75, 0.1787]], "relaxed_in": "r²SCAN", "starting_structure": "a measured one from the Crystallography Open Database", "slab": {"atoms": 48, "thickness_A": 15.8, "surface_cell": {"a": 4.24, "b": 8.96, "gamma": 90.0}}}, "values": {"surface_energy_J_per_m2": 1.56, "work_function_eV": 4.68, "tensile_surface_stress_averaged_over_directions_N_per_m": 1.9, "outer_atoms_move_out_from_slab_middle_A": {"Ni": -0.24, "Sb": 0.02}}, "ground_state": {"method": "r²SCAN", "program": "dft", "energy_above_hull_meV_per_atom": 27, "magnetic_order": "none"}, "notes_on_the_results": {"notes": ["Another cut of this face gives 1.65 J/m², as the mean of its two sides.", "Another cut of this face gives 1.58 J/m².", "The remaining notes are on the crystal's structure and ground state.", "Another structure of this formula, one built by analogy with a form of Pt₃Sb, in space group I4/mmm, lies 7 meV per atom below the crystal."]}, "run_times": {"this_property": ["The learned potential PET-OMat, first guess at the structure, which DFT may not use (8 atoms): 10 s on 4 vCPUs (AMD EPYC).", "The learned potential PET-OMat, screening and relaxations of candidate slabs, 4 runs (at most 112 atoms): from 34 s (1 face) to 2.2 min (12 faces) on 16 vCPUs, summing to 4.1 min.", "r²SCAN relaxation in a fixed cell, 5 runs (cell with vacuum): from 20 s (24 atoms, 63 k-points, 3 steps) to 1.8 min (48 atoms, 45 k-points, 4 steps) on 16 vCPUs (AMD EPYC), summing to 4.5 min.", "r²SCAN single point, 7 runs: from 12 s (8 atoms, 13×13×13 k-mesh) to 2.1 min (48 atoms, 91 k-points, cell with vacuum) on 16 vCPUs (AMD EPYC), summing to 6.0 min.", "r²SCAN single point, 2 runs (8 atoms): 36 s (2,145 k-points) and 43 s (2,288 k-points) on 4 vCPUs (Intel Xeon 6975P-C).", "Together these used 4.0 vCPU-hours.", "These runs were for 5 cuts of its faces together."]}}